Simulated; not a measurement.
{"formula": "UO2(O2)·4H2O", "space_group": "C2/c", "property": "large polarons", "method": {"name": "r²SCAN+rVV10, by Fröhlich's model and Feynman's solution of it, from the band masses, the Born charges and the vibrations at Γ, with the response to a field in r²SCAN", "program": "dft", "known_error": "In our tests on six simple semiconductors and halides, the electrons' coupling lay within 20% of the value that follows from measurements in five (listed by Devreese, arXiv:cond-mat/0004497) and was half of it in CuCl (whose measured phonon we took from memory), and holes, edges of d or f bands and compounds of Pb, Bi or Po weren't tested."}, "notes": ["Spin–orbit coupling is left out. Where an edge is made of the levels of U, other than s levels, it can change that carrier's mass severalfold, and the other values change with the mass.", "Here k is in the reciprocal vectors of the cell that is given.", "The remaining notes are on the crystal's structure and ground state.", "Where empty 5f levels set the gap, that in r²SCAN+rVV10 can be far narrower than a hybrid functional's, and we haven't tested it against measurement.", "With spin–orbit coupling a gap in r²SCAN+rVV10 is usually too narrow, so it needn't be nearer the real one than the gap without."], "values": {"electron_frohlich_coupling": null, "electron_polaron_binding_meV": null, "electron_polaron_mass_m_e": null, "hole_frohlich_coupling": null, "hole_polaron_binding_meV": null, "hole_polaron_mass_m_e": null, "mean_longitudinal_polar_phonon_meV": 69}, "structure": {"cell": {"a": 13.683, "b": 6.575, "c": 8.521, "beta": 123.87}, "sites": [["U", "4a", 0, 0, 0], ["O", "8f", 0.0167, 0.2564, 0.086], ["O", "8f", 0.0634, 0.1186, 0.8063], ["O", "8f", 0.1589, 0.4884, 0.955], ["O", "8f", 0.2084, 0.0621, 0.674], ["H", "8f", 0.0971, 0.4161, 0.4305], ["H", "8f", 0.1187, 0.3596, 0.8945], ["H", "8f", 0.2406, 0.4548, 0.3739], ["H", "8f", 0.2408, 0.4566, 0.1871]], "relaxed_in": "r²SCAN+rVV10", "starting_structure": "a calculated one from the Materials Project"}, "ground_state": {"method": "r²SCAN+rVV10", "program": "dft", "energy_above_hull_meV_per_atom": 18, "magnetic_order": "none"}, "notes_on_the_results": {"notes": ["ε∞ is 2.82 and ε₀ is 5.55, and 1/ε∞ − 1/ε₀, as a mean over directions, is 0.171. The longitudinal polar modes that screen most lie between 28 and 399 meV. One mean stands for them only roughly.", "Electrons, at the zone-boundary point k = (0.5, 0.5, 0): their bands are flat in some direction, so they have no mass, and the model doesn't apply.", "Holes, at the zone-boundary point k = (0.5, 0.5, 0): their bands are flat in some direction, so they have no mass, and the model doesn't apply."]}, "run_times": {"this_property": ["r²SCAN+rVV10 finite-difference Γ-point phonons with their ground state (34 atoms, 48 k-points): 17 min on 16 vCPUs (AMD EPYC).", "r²SCAN DFPT permittivity and Born charges with their ground state (34 atoms, 48 k-points, 4×4×4 k-mesh for the field's response in a reduced basis): 2.8 min on 16 vCPUs (AMD EPYC).", "r²SCAN+rVV10 single point with band energies, 5 runs (34 atoms, 36 k-points): from 4 s (bands at 9 k-points) to 11 s (bands at 189 k-points) on 16 vCPUs (AMD EPYC), summing to 28 s.", "Together these used 5.5 vCPU-hours."]}}